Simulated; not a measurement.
{"formula": "Hg2BeTe3", "space_group": "Cmc2_1", "property": "point defect", "of": {"defect": "interstitial Hg"}, "method": {"name": "HSE06 supercell at one k-point, with the atoms held where r²SCAN+rVV10 left them after a search in PBEsol, and corrected for its size", "program": "VASP 6.6.1, with our DFT code for the band gap and the permittivities, and pydefect 0.10.1 for the correction", "known_error": "This sort of defect wasn't checked systematically, but donors' levels deeper than 0.1 eV were 0.3 eV from measured ones on average, and anion vacancies' 0.5 eV."}, "notes": ["Charges from +2 to −2 were calculated, in a supercell of 48 atoms whose images lie 10.5 Å apart. There, at one mean-value k-point, away from Γ, VASP relaxed eleven defect structures with PBEsol, and then, with r²SCAN+rVV10, the best at each charge that the defect held. A relaxation stops, often at its first step in the second functional, once it is predicted to gain under 4 meV more in the first or 8 meV in the second, and that gain is counted. One that runs out of steps may have up to 50 meV left. The size correction (after Kumagai and Oba) uses a static permittivity of 15.8 to 15.9 by axis.", "Each charge's spin was chosen at a k-point that splits degenerate levels, and in PBEsol unless another came close there, so a higher one may be the true one. Only its likeliest places were calculated, so a lower one may have been missed. Only the nearest neighbours are listed, so longer bonds may be left out.", "The remaining notes are on the crystal's structure and ground state.", "Without spin–orbit coupling, a narrow gap in r²SCAN+rVV10 of a compound of Sb, Te, Hg or Tl can be too wide as well as too narrow.", "With spin–orbit coupling a gap in r²SCAN+rVV10 is usually too narrow, so it needn't be nearer the real one than the gap without."], "caution": "Some of these results are doubtful; see the notes after them.", "structure": {"cell": {"a": 13.102, "b": 7.596, "c": 7.195}, "sites": [["Hg", "8b", 0.1584, 0.1696, 0], ["Be", "4a", 0, 0.3459, 0.494], ["Te", "4a", 0, 0.3686, 0.8377], ["Te", "8b", 0.1506, 0.1866, 0.391]], "relaxed_in": "r²SCAN+rVV10", "starting_structure": "a calculated one from the Open Quantum Materials Database"}, "values": {"host_band_gap_eV": 1.22, "stable_charges": [2, 1, 0], "transition_levels": [{"charges": "+2/+1", "above_valence_band_eV": 0.35, "below_conduction_band_eV": 0.87}, {"charges": "+1/0", "above_valence_band_eV": 0.53, "below_conduction_band_eV": 0.69}]}, "ground_state": {"method": "r²SCAN+rVV10", "program": "our DFT code", "energy_above_hull_meV_per_atom": 13, "magnetic_order": "none"}, "notes_on_the_results": {"notes": ["VASP then ran HSE06 on four of the defect's structures and on the perfect cell, with the atoms held. Those are the states that were stable in r²SCAN or might become so, and the hybrid hasn't tested any other charge. The valence-band top is the perfect cell's highest level, moved by r²SCAN's step from its k-point to the true top, and the gap of 1.2 eV is HSE06's by our DFT code. These values leave out spin–orbit coupling, which narrows the ground state's gap by 0.25 eV.", "As the Fermi level rises through the gap, the defect's charge goes from +2 to +1, then 0. (+2/+1) lies 0.35 eV above the valence-band top and 0.87 eV below the conduction-band bottom. (+1/0) lies 0.53 eV above the valence-band top and 0.69 eV below the conduction-band bottom. No negative state was found to be stable in the gap (though the crossing (0/−2) lies only 0.44 eV inside the conduction band).", "Counting from the valence-band top, the study from r²SCAN+rVV10's energies, in the same gap, has (+2/0) at 0.35 eV.", "At a charge of +2, it has 3 Te at 2.80 Å, 1 Be at 2.92 Å and 2 Hg at 2.96 to 3.00 Å. At a charge of +1, with one unpaired electron and 37% of the atoms' spin on one Hg, it has 2 Be at 2.84 to 3.56 Å, 4 Hg at 2.98 to 3.56 Å and 6 Te at 3.00 to 3.46 Å. At a charge of 0, it has 1 Be at 2.72 Å, 4 Te at 3.00 to 3.20 Å and 4 Hg at 3.04 to 3.50 Å.", "Not every starting structure settled in the search for a distortion that traps an electron at a charge of +2, so a lower state at a charge of +1 may have been missed.", "The charge +1 is stable by only 0.09 eV, which is within this method's error, so it may not be stable at all."]}, "run_times": {"this_property": ["Our DFT code, r²SCAN single point, 2 runs (12 atoms): 13 s (36 k-points) and 36 s (120 k-points) on 4 vCPUs (AMD EPYC).", "Our DFT code, r²SCAN single point with band energies (12 atoms, 72 k-points, bands at 76 k-points): 22 s on 16 vCPUs (Intel Xeon).", "Our DFT code, r²SCAN single point with band energies, 2 runs (12 atoms, bands at 4 k-points): 16 s (64 k-points) and 22 s (72 k-points) on 4 vCPUs.", "Our DFT code, HSE06 single point with band energies (12 atoms, 48 k-points, bands at 1 k-point): 4.3 min on 16 vCPUs (AMD EPYC).", "Our DFT code, r²SCAN DFPT Γ-point phonons, permittivity and Born charges with their ground state (12 atoms, 72 k-points, further k-points of its own for the field's response): 1.9 min on 16 vCPUs (AMD EPYC).", "pydefect, finite-size charge corrections, 20 runs: 2 to 4 s each on 4 vCPUs, summing to 52 s.", "Its runs, timed or not, include those on the perfect crystal, and the semilocal search for the defect's structures."]}}